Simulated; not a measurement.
{"formula": "Ti2CoPt", "space_group": "P4/mmm", "property": "Bader charges", "method": {"name": "r²SCAN, with Bader's analysis of the density", "program": "our DFT code", "known_error": "In our tests on over 100 crystals, our DFT code's and VASP's mean charges of an element differed by 0.01 e in the median, and by about 0.3 e at most, in perchlorates, where our DFT code's match a calculation with all the electrons."}, "notes": ["A Bader charge is not an oxidation state: in a salt it's usually smaller, and in an alloy it also counts how the atoms share the space.", "Our own script averages the atoms' charges, and gives any maximum of the density on a bond between two like atoms of a non-metal or metalloid to those atoms.", "Electrons between the atoms, as in an electride, count as an atom's unless the density has a maximum there.", "The values leave out spin–orbit coupling.", "The remaining notes are on the crystal's structure and ground state.", "r²SCAN puts the magnetic metals Cr, Fe and Co too low in energy beside many of their compounds, so one that has been made can seem unstable, most of all where that element is among its competing phases.", "r²SCAN can give a metal moments that are too large, or that the real one lacks, and can choose the wrong order."], "structure": {"cell": {"a": 2.884, "c": 6.923}, "sites": [["Ti", "2g", 0, 0, 0.2272], ["Co", "1c", 0.5, 0.5, 0], ["Pt", "1d", 0.5, 0.5, 0.5]], "relaxed_in": "r²SCAN", "starting_structure": "a calculated one from the Alexandria database"}, "values": {"mean_charges_e": {"Ti": 1.36, "Co": -1.31, "Pt": -1.41}, "mean_basin_volumes_Å3": {"Ti": 9.9, "Co": 16.6, "Pt": 21.3}}, "ground_state": {"method": "r²SCAN", "program": "our DFT code", "energy_above_hull_meV_per_atom": 81, "magnetic_order": "ferrimagnetic"}, "run_times": {"this_property": ["Our DFT code, r²SCAN single point with Bader charges (4 atoms, 4,096 k-points, spin-polarised): 2.0 min on 4 vCPUs (AMD EPYC)."]}}